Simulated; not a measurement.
{"formula": "Ba2GaGeN", "space_group": "P2_1/m", "property": "Seebeck coefficient against doping and temperature", "of": {"carriers": "electrons"}, "method": {"name": "Boltzmann equation at a constant relaxation time, on HSE06's bands with spin–orbit coupling, as our own script fitted them to its levels and r²SCAN's", "program": "The DFT code and BoltzTraP2 26.3.1", "known_error": "In our tests on five undoped semimetals at 300 K, it had the wrong sign in two, and missed the measured coefficients by 8 to 79 μV/K, while it gave another, Fe₂VAl, a false gap of about 1 eV. In later tests with the DFT code on ScAs and WSi₂, whose bands overlap by over 1 eV, it had the right signs, and missed their small coefficients by up to 7 μV/K. In our tests on 16 doped crystals with gaps under 1 eV in r²SCAN, it missed 66 measured coefficients by 20 μV/K in the median, and nine in ten by under 70. Our checks add no k-points between the lines that a note describes, so a value can occasionally be off by several times what they show, above all where many bands cross near an edge, as in a supercell."}, "notes": ["The undoped values hang on the gap, and the coefficient above all on the assumption that electrons and holes have the same relaxation time. At 300 K they hold only for a perfect crystal, since a real one's defects can outnumber so few carriers.", "Each mass is that of one parabolic band with as many electrons and the same conductivity or Seebeck coefficient. Those are of the electrons alone, and count the undoped crystal's own among them.", "The values without an axis are for grains of all orientations side by side. In so low a symmetry the axes are the conductivity's principal ones, which are found anew at each doping and temperature.", "While one sign of carrier conducts, the coefficient depends on how the relaxation time changes with energy, and not on its length. The second set of values has scattering in proportion to the density of states, which in doped crystals missed measurements by more, nearly always falling short, and sometimes had the wrong sign.", "The highest power factor is sought among the dopings of 10¹⁷ to 10²¹ per cm³ that give the coefficient the carriers' own sign, and leave the Fermi level within 0.5 eV of the gap.", "Doping only moves the Fermi level in the static crystal's bands, which is crude at 10²¹ per cm³. Phonon drag and polarons are left out, and whether the crystal can be so doped or so heated isn't calculated."], "caution": "Some of these results are doubtful; see the notes after them.", "structure": {"cell": {"a": 7.246, "b": 4.184, "c": 9.265, "beta": 108.86}, "sites": [["Ba", "2e", 0.1887, 0.25, 0.3819], ["Ba", "2e", 0.2033, 0.25, 0.9609], ["Ga", "2e", 0.5398, 0.25, 0.754], ["Ge", "2e", 0.6575, 0.25, 0.297], ["N", "2e", 0.8146, 0.25, 0.8281]], "relaxed_in": "r²SCAN+rVV10", "starting_structure": "a measured one from the Crystallography Open Database"}, "values": {"net_doping_per_cm3": [1e+18, 1e+19, 1e+20, 1e+21], "seebeck_coefficient_microvolt_per_K": {"300 K": [-481, -287, -115, -27], "600 K": [31, -320, -186, -55], "900 K": [85, -42, -220, -81]}, "seebeck_coefficient_with_scattering_by_density_of_states_microvolt_per_K": {"300 K": [-438, -244, -81, -3], "600 K": [47, -273, -140, -9], "900 K": [109, 3, -164, -24]}, "seebeck_coefficient_by_axis_microvolt_per_K": {"best conducting": {"300 K": [-478, -285, -115, -32], "600 K": [200, -274, -188, -68], "900 K": [203, 93, -215, -99]}, "second": {"300 K": [-482, -286, -113, -21], "600 K": [-349, -361, -181, -39], "900 K": [-241, -298, -221, -56]}, "third": {"300 K": [-488, -293, -118, -26], "600 K": [-364, -364, -189, -50], "900 K": [-303, -304, -231, -70]}}, "conductivity_over_relaxation_time_1e18_per_ohm_m_s": {"300 K": [0.059, 0.59, 5.9, 47], "600 K": [0.28, 0.63, 5.7, 45], "900 K": [1.6, 1.6, 5.5, 43]}, "conductivity_over_relaxation_time_by_axis_1e18_per_ohm_m_s": {"best conducting": {"300 K": [0.082, 0.82, 8.1, 69], "600 K": [0.58, 0.91, 7.8, 69], "900 K": [3.6, 3.1, 7.9, 67]}, "second": {"300 K": [0.068, 0.69, 6.8, 48], "600 K": [0.18, 0.68, 6.4, 45], "900 K": [0.84, 1.1, 5.9, 40]}, "third": {"300 K": [0.028, 0.28, 2.9, 24], "600 K": [0.079, 0.29, 2.8, 23], "900 K": [0.38, 0.51, 2.7, 21]}}, "undoped_seebeck_coefficient_microvolt_per_K": {"300 K": 267, "600 K": 145, "900 K": 99}, "undoped_seebeck_coefficient_with_scattering_by_density_of_states_microvolt_per_K": {"300 K": 210, "600 K": 151, "900 K": 120}, "undoped_seebeck_coefficient_by_axis_microvolt_per_K": {"best conducting": {"300 K": 490, "600 K": 288, "900 K": 212}, "second": {"300 K": -387, "600 K": -266, "900 K": -230}, "third": {"300 K": -524, "600 K": -363, "900 K": -304}}, "undoped_conductivity_over_relaxation_time_1e18_per_ohm_m_s": {"300 K": 0.003, "600 K": 0.29, "900 K": 1.6}, "undoped_conductivity_over_relaxation_time_by_axis_1e18_per_ohm_m_s": {"best conducting": {"300 K": 0.0069, "600 K": 0.66, "900 K": 3.7}, "second": {"300 K": 0.0015, "600 K": 0.15, "900 K": 0.82}, "third": {"300 K": 0.00066, "600 K": 0.065, "900 K": 0.36}}, "undoped_carriers_of_each_sign_per_cm3": {"300 K": 1.7e+16, "600 K": 1.8e+18, "900 K": 1.1e+19}, "fermi_level_above_the_conduction_band_bottom_eV": {"300 K": [-0.08, -0.02, 0.08, 0.36], "600 K": [-0.17, -0.09, 0.05, 0.34], "900 K": [-0.18, -0.15, 0.01, 0.32]}, "conductivity_mass_in_electron_masses": {"300 K": [0.47, 0.47, 0.48, 0.6], "600 K": [0.49, 0.49, 0.5, 0.62], "900 K": [0.52, 0.52, 0.53, 0.66]}, "seebeck_mass_in_electron_masses": {"300 K": [0.92, 0.92, 0.92, 0.91], "600 K": [0.92, 0.92, 0.92, 0.93], "900 K": [0.92, 0.92, 0.92, 0.94]}, "highest_power_factor_over_relaxation_time_1e10_W_per_m_K2_s": {"300 K": 7.8, "600 K": 21, "900 K": 35}, "doping_at_that_power_factor_per_cm3": {"300 K": 7e+19, "600 K": 2e+20, "900 K": 3e+20}, "seebeck_coefficient_at_that_power_factor_microvolt_per_K": {"300 K": -134, "600 K": -140, "900 K": -142}, "gap_of_these_bands_eV": 0.37}, "ground_state": {"method": "r²SCAN+rVV10", "program": "dft", "energy_above_hull_meV_per_atom": 0, "magnetic_order": "none"}, "notes_on_the_results": {"notes": ["The bands are r²SCAN's, corrected by a fit to HSE06's own levels at 38 k-points. Near the edges the fit misses a point that is left out of it by about 2 meV, on average.", "The bands have a gap of 0.37 eV, against a gap of 0.12 eV in r²SCAN with spin–orbit coupling. HSE06 was made self-consistent on a thin k-mesh, which can widen a narrow gap by about 0.05 eV.", "Within 0.3 eV of their bottom, the conduction bands have minima at a point near k = (0.5, 0.46, −0.5) (2 valleys). Here k is in the reciprocal axes of the conventional cell. Valleys with a barrier of under 15 meV between them count as one. Where two bands cross, the interpolation can make the crossing look like a valley.", "The sums count the calculated bands' states within 1.2 eV of the band edges, with BoltzTraP2's limit on the Fermi function's argument (fd._FD_XMAX) set to 60. For the second set, our script finds the mean squared velocity at each energy in bins of 0.005 meV, on up to eight randomly shifted k-meshes.", "BoltzTraP2 interpolated the bands from 1,677 k-points that symmetry leaves distinct, and misses further points near the edges by about 1 meV. The crystal's lattice planes lie up to 8.8 Å apart, so each k-point near a band edge was put on a line of 12 across the zone, at right angles to those planes. As a check, the sums were repeated with lines of half as many, and with a Fourier series that is smoother from one line to the next, each time with other random shifts. That changes the given tables of Seebeck coefficients and conductivities by 5% or less, with a coefficient's size taken as at least 86 μV/K and at most 500.", "The undoped crystal's own electrons and holes change the coefficient by 10 μV/K or more up to 10¹⁹ per cm³ at 600 K and up to 10²⁰ at 900 K, and the second set's often at heavier doping and lower temperature too. Those values, of which some even have their sign reversed, hang on the gap, and on giving electrons and holes the same relaxation time.", "The remaining notes are on the crystal's structure and ground state.", "In r²SCAN+rVV10, a gap as narrow as this crystal's is often half the real one, or less."]}, "run_times": {"this_property": ["r²SCAN single point, 2 runs (10 atoms): 8 s (36 k-points) and 14 s (144 k-points) on 4 vCPUs (AMD EPYC).", "r²SCAN single point with band energies (10 atoms, 96 k-points, bands at 160 k-points): 14 s on 16 vCPUs (AMD EPYC).", "r²SCAN single point with band energies, 2 runs (10 atoms, 96 k-points): 13 s (bands at 15 k-points) and 14 s (bands at 22 k-points) on 4 vCPUs (AMD EPYC).", "r²SCAN+SOC single point with band energies, 17 runs (10 atoms, 72 k-points): from 13 s (bands at 8 k-points) to 2.8 min (bands at 127 k-points) on 16 vCPUs, summing to 20 min.", "Gaussian-process model of a hybrid's correction to the bands, 3 runs: 2 s each on 4 vCPUs (Intel Xeon), summing to 6 s.", "HSE06+SOC single point with band energies, 2 runs (10 atoms, 18 k-points, light settings): 1.9 min (bands at 12 k-points) and 2.8 min (bands at 18 k-points) on 16 vCPUs (AMD EPYC).", "BoltzTraP2, band interpolation and Boltzmann transport, 3 runs (10 atoms, 6 bands): from 35 s to 70 s (both of those: 1,677 irreducible k-points) on 4 vCPUs (AMD EPYC), summing to 2.5 min.", "BoltzTraP2, band interpolation and search for valleys (10 atoms, 6 bands, 546 irreducible k-points): 16 s on 4 vCPUs (AMD EPYC).", "Together these used 6.9 vCPU-hours."]}}